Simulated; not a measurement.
{"step": "Si3H8* → SiH3SiHSiH3* + H*", "covered_by": "CH2CHCH2*, 6 in the cell, or 5.2 a nm²", "face": "NiSi₂(111)", "about": "Part of a network of reactions for the thermal atomic layer deposition of NiSi2 on itself. The slab was cut from the crystal at rev-vdW-DF2's lattice (a = 5.437 Å), and is 10.9 Å thick, with its lowest 50% of atoms held and Si outermost. In rev-vdW-DF2 it had the lowest surface energy of 18 endings of 9 low-index faces that aren't polar, each in its smallest cell, at chemical potentials midway between those of the film's equilibria with its two neighbouring solids. In rev-vdW-DF2's tests of this slab with Cl, CO and an adatom, a finer k-mesh than the energies' moved an energy of adsorption by up to 0.02 eV (2.5%), a wider cell (where the site was the same) by 0.009 eV (1.1%), and more held layers by 0.01 eV (1.2%), where the percentages are of those energies' mean size.", "method": "Plane-wave PAW DFT in our DFT code. rev-vdW-DF2 made the structures and vibrations, from starts that learned potentials proposed, and r²SCAN+rVV10, optB88-vdW and RPBE are single points on those structures. optB88-vdW is close kin to rev-vdW-DF2, so their agreement shows little. RPBE has no dispersion, so it binds large fragments too weakly, to the slab and to each other. A star marks what is adsorbed. Energies are electronic, with no zero-point energy unless they say so. PET-MAD ran with D3 dispersion. The slab is Ni36Si72, with its lowest 54 atoms held, in a cell of 1.15 nm² by 32.5 Å, with a dipole correction. Its k-mesh is 2×2 shifted for structures and 3×3 shifted for energies, which are extrapolated from a Gaussian smearing of 0.2 eV. Each energy had a search for lower electronic states. rev-vdW-DF2's also tested for a magnet, and the other methods have spin only where it found one. In a bond or a structure the slab's atoms are marked (s) and the layer's (l), and z is from the slab's highest atom under the layer alone. Atoms count as bonded within 1.22 times the sum of their covalent radii plus 0.1 Å, and hollows of different stacking aren't told apart. Wavenumbers are with the slab held still, so by the reduced mass the stretch of a bond to one of its atoms is too low, by up to about half where that atom is much the lighter. The layer is held still too, so the stretch of a heavy atom's bond to one of its light atoms can be several times too low. The layer's copies are spectators, and whatever the equation names is added to them. Every structure has that same count, which stay whole on the slab but are arranged anew, and its energy is taken against the layer alone, as its own search arranged it, which needn't be the lowest way. What is added can squeeze the spectators into the rest of a small cell, which can cost more than on a wide face at this coverage. Only a metal atom that is added, bare or in a complex, may bond to spectators, and not if one of its ligands is their like. Any other bond to one counts as another species, and so as another step. Whether such a layer would form, or last at a process's temperature, isn't tested here. Each reactant and product is at its lowest found, in a cell of its own with the whole layer. But Si3H8* was sought by landing the free molecule, so a lower form may lie behind a barrier. A path may pass through such a form, and the values still count from the given one.", "the_layer_alone_in_rev-vdW-DF2": {"copies_by_their_bonds": {"C to 1 Si": 4, "C to 1 Si (×3)": 2}, "it_rebuilds_the_face": "It moves atoms of the slab by up to about 0.9 Å."}, "search": "The learned potential PET-MAD began 18 scans and 40 guesses with the bonds half made, tried tops in 112 further arrangements of the spectators, and refined the lowest. DFT tried 1 of its lowest paths, and a lower one may exist. Moves between sites, of the spectators too, are taken to be faster than the step.", "known_errors": ["Against 15 barriers of small molecules on Ru, Rh, Ir and NiAl, derived from measurements (three are those of functionals that match molecular beams, one of them RPBE), the mean absolute error was 0.41 eV (46% of the mean size) in rev-vdW-DF2, 0.50 (55%) in r²SCAN+rVV10, 0.35 (39%) in optB88-vdW and 0.16 (18%) in RPBE. On average rev-vdW-DF2 put the 7 from the gas 0.56 eV (77%) too low, the 5 splittings on the surface 0.29 eV (31%) too low and the 3 recombinations 0.28 eV (22%) too high. In rev-vdW-DF2, 29 differences between them of over 0.2 eV (0.87 on average) were 58% off, and 86% had the right sign. So rev-vdW-DF2 missed our pass mark (0.2 eV and 25%, with differences under 50% off and 85% right in sign). RPBE met it. Trends between faces are barely tested. No measured case had a halogen, a precursor or a large ligand, or was on Mo or a silicide.", "That check is of clean faces. Among spectators only two values were checked, water's binding among O on Ru and CO's barrier to burning among O on Rh (with 0.44 of a layer, against the measured 0.5), and the mean absolute error was 0.18 eV (20% of the mean size) in rev-vdW-DF2, 0.33 (37%) in r²SCAN+rVV10, 0.18 (21%) in optB88-vdW and 0.27 (30%) in RPBE. These are too few for a pass.", "A lower arrangement may exist. A fragment that is no step's reactant has seldom had such a start.", "Of 161 random states and tops on covered faces, a search twice as long from another seed found one lower by over 0.1 eV for 29 (18%), by 1.12 eV at most, and only a higher one for 25. It found one for 1 of the 2 that had none.", "In 14 random cases with no spin in the narrower cells, VASP's r²SCAN+rVV10 gave the saddles' heights over their two ends within 0.008 eV of this program's on average (1.0% of their mean size), and 0.04 eV at worst."], "outcome": "The top is a saddle that was converged on DFT's forces, with a negative curvature along its mode. DFT relaxations from its two sides gave the structures before and after it. Those could stop at 0.05 eV/Å, so either may be a shelf and no true minimum.", "top_above_the_reactants_eV": {"covered": {"rev-vdW-DF2": 1.44, "r²SCAN+rVV10": 1.28, "optB88-vdW": 1.56, "RPBE": 1.92, "range": "0.64 eV, 41% of their mean size (0.28 eV without RPBE)"}, "clean": {"rev-vdW-DF2": 0.5, "r²SCAN+rVV10": 0.52, "optB88-vdW": 0.55, "RPBE": 0.6}}, "top_above_the_free_molecule_eV": {"covered": {"rev-vdW-DF2": 0.93, "r²SCAN+rVV10": 0.78, "optB88-vdW": 0.86, "RPBE": 2.2, "range": "1.42 eV, 119% of their mean size (0.15 eV without RPBE)", "signs": "agree"}, "clean": {"rev-vdW-DF2": -0.03, "r²SCAN+rVV10": 0.01, "optB88-vdW": -0.09, "RPBE": 0.9}}, "top_above_the_products_eV": {"covered": {"r²SCAN+rVV10": 1.22, "optB88-vdW": 1.14, "RPBE": 0.52}, "clean": {"rev-vdW-DF2": 1.26, "r²SCAN+rVV10": 1.51, "optB88-vdW": 1.29, "RPBE": 1.34}}, "reaction_energy_eV": {"covered": {"r²SCAN+rVV10": 0.06, "optB88-vdW": 0.42, "RPBE": 1.4, "signs": "agree"}, "clean": {"rev-vdW-DF2": -0.76, "r²SCAN+rVV10": -0.99, "optB88-vdW": -0.74, "RPBE": -0.73}}, "rates": {"about": "By transition-state theory, at kT/h over the highest in free energy of the top and the two sides, with no tunnelling, diffusion or count of equivalent paths. Where two fragments meet, a constant is per site, and is to be multiplied by both coverages. The adsorbate's atoms vibrate harmonically on a rigid slab, with imaginary modes and those under 50 cm⁻¹ raised to that, which understates the entropy of what is loosely bound. They leave out the layer's own vibrations and the entropy of its arrangements.", "°C": [200, 300, 400], "forward": {"rev-vdW-DF2_zero_point_change_to_the_top_eV": -0.07, "rev-vdW-DF2_prefactor_over_the_top_at_300_°C_per_s": "1.8e+11", "log10_rate_constant_per_s": {"rev-vdW-DF2": [-3.4, -0.8, 0.9], "r²SCAN+rVV10": [-1.7, 0.6, 2.2], "optB88-vdW": [-4.6, -1.9, 0.1], "RPBE": [-8.4, -5.0, -2.6], "range": [6.7, 5.6, 4.8], "range_without_RPBE": [2.9, 2.5, 2.1]}}, "backward": {"rev-vdW-DF2_zero_point_change_to_the_top_eV": -0.11, "rev-vdW-DF2_prefactor_over_the_top_at_300_°C_per_s": "4.6e+13", "log10_rate_constant_per_s": {"rev-vdW-DF2": [3.1, 5.0, 6.4], "r²SCAN+rVV10": [1.7, 3.8, 5.4], "optB88-vdW": [2.6, 4.6, 6.0], "RPBE": [9.2, 10.0, 10.6], "range": [7.5, 6.2, 5.2], "range_without_RPBE": [1.4, 1.2, 1.0]}}, "from_the_gas": {"about": "Of an ideal gas that is trapped at every collision, and then either leaves or takes this step, on 15 sites a nm². It assumes a free way to where the path begins, which may be a ready hole in the layer, so the real chance may be orders of magnitude lower.", "collisions_per_site_and_s_at_10_Pa": [8400.0, 7600.0, 7000.0], "log10_chance_per_collision_if_the_way_in_is_free": {"rev-vdW-DF2": [-15.0, -13.2, -11.9], "r²SCAN+rVV10": [-13.5, -11.9, -10.8], "optB88-vdW": [-14.3, -12.6, -11.4], "RPBE": [-28.5, -24.4, -21.4], "range": [15.0, 12.5, 10.6], "range_without_RPBE": [1.5, 1.3, 1.1]}}}, "in_rev-vdW-DF2": {"apart": {"Si3H8*": "it lies clear of the slab", "H*": "H to 1 Si", "SiH3SiHSiH3*": "Si to 1 Si"}, "along_the_path": {"before": {"eV_against_the_top_on_the_structures_mesh": -1.36, "parting_Si5–H7_Å": 1.5, "bonded": "it lies clear of the slab"}, "top": {"eV_against_the_top_on_the_structures_mesh": 0.0, "parting_Si5–H7_Å": 2.46, "bonded": "H to 1 Si"}, "after": {"eV_against_the_top_on_the_structures_mesh": -0.07, "parting_Si5–H7_Å": 3.52, "bonded": "H to 1 Si"}}, "at_the_top": {"bonds_to_the_slab_Å": {"H7–Si(s)": [1.62]}, "own_bonds_Å": {"Si1–H2": 1.5, "Si1–H3": 1.5, "Si1–H4": 1.5, "Si1–Si5": 2.37, "Si5–H6": 1.51, "Si5–Si8": 2.36, "Si8–H9": 1.5, "Si8–H10": 1.5, "Si8–H11": 1.49}, "bader_charge_e": -0.64, "bader_charges_e": {"Si1": 1.86, "Si5": 0.69, "Si8": 1.84}, "work_function_eV": {"the_layer_alone": 4.03, "with_it": 4.76}, "moment_of_the_cell_μB": 0.37, "wavenumbers_cm-1": "47i 48 65 81 102 124 137 179 192 375 397 417 446 473 519 596 625 676 787 843 864 906 921 923 926 1053 2054 2106 2114 2121 2127 2139 2164", "to_the_nearest_spectators_Å": ["H7–H(l) 1.96", "H11–H(l) 2.19", "H11–C(l) 2.71"]}}, "notes": ["In RPBE the reactant lies above the free molecule at this structure, so barriers and rates from that state mean little there."], "doubts": ["Some of these results are doubtful; see the notes after them."], "notes_on_the_results": {"doubts": ["Si3H8*, with the layer, moves an atom of the slab by about 0.92 Å, so it doesn't simply lie on the face as that was cut.", "H*, with the layer, moves an atom of the slab by about 1.35 Å, so it doesn't simply lie on the face as that was cut.", "SiH3SiHSiH3*, with the layer, moves an atom of the slab by about 1.15 Å, so it doesn't simply lie on the face as that was cut.", "The top, with the layer, moves an atom of the slab by about 1.13 Å, so it doesn't simply lie on the face as that was cut.", "In rev-vdW-DF2 the minimum just after the top is shallow, and lies about 1.02 eV above the products' own states. The way on from there wasn't followed, so the barrier may be too low.", "Past the top one product has yet to bond to the surface. DFT didn't follow the rest of the way, so the barrier may be too low."]}, "run_times": ["a search for a fragment's layers with the learned potential PET-MAD (196 atoms): 9,263 s on 16 vCPUs (AMD EPYC).", "anneals by molecular dynamics, and relaxations with a learned potential, and not DFT (156 atoms): 119 s on one shared H100.", "relaxations with a learned potential, and not DFT (156 atoms): 1 s on one shared H100.", "rev-vdW-DF2 relaxation of a slab in our DFT code, 5 runs (156 atoms): 159 to 669 s each on 16 vCPUs (AMD EPYC, Intel Xeon).", "rev-vdW-DF2 single point on a slab in our DFT code, with a search for lower electronic states, 6 runs (156 to 167 atoms): 42 to 3,538 s each on 16 vCPUs (AMD EPYC, Intel Xeon).", "a search for a fragment's poses with the learned potential PET-MAD (119 atoms): 942 s on 16 vCPUs (AMD EPYC).", "a search for a step's saddles with the learned potential PET-MAD, 2 runs (119 to 167 atoms): 1,739 to 5,295 s each on 16 vCPUs (AMD EPYC, Intel Xeon).", "a search for a fragment's poses among spectators with the learned potential PET-MAD (167 atoms): 1,986 s on 16 vCPUs (AMD EPYC).", "rev-vdW-DF2 search for a saddle and its ends in our DFT code, with the learned potential PET-MAD choosing the steps (167 atoms): 905 s on 16 vCPUs (Intel Xeon).", "r²SCAN+rVV10 single point on a slab in our DFT code, with a search for lower electronic states, 2 runs (156 atoms): 346 to 789 s each on 16 vCPUs (Intel Xeon).", "optB88-vdW single point on a slab in our DFT code, with a search for lower electronic states, 2 runs (156 atoms): 112 to 179 s each on 16 vCPUs (Intel Xeon).", "RPBE single point on a slab in our DFT code, with a search for lower electronic states, 2 runs (156 atoms): 54 to 71 s each on 16 vCPUs (AMD EPYC).", "r²SCAN+rVV10 single point on a slab in our DFT code, with a search for lower electronic states (167 atoms): 895 s on 32 vCPUs (Intel Xeon).", "optB88-vdW single point on a slab in our DFT code, with a search for lower electronic states (167 atoms): 703 s on 32 vCPUs (AMD EPYC).", "RPBE single point on a slab in our DFT code, with a search for lower electronic states (167 atoms): 385 s on 32 vCPUs (AMD EPYC).", "rev-vdW-DF2 force constants of an adsorbate by finite differences in our DFT code, 2 runs (167 atoms): 540 to 544 s each on 16 vCPUs (AMD EPYC)."]}